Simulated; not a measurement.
{"formula": "Mg5Ni9P7", "space_group": "P-6", "property": "plasma frequency and Fermi velocity", "method": {"name": "r²SCAN", "program": "The DFT code and BoltzTraP2 26.3.1", "known_error": "In our tests on 28 metals, its plasma frequencies missed the measured ones by 13% in the median and were mostly too high, most of all in the magnets Fe and FeSn, at 1.7 and 2.6 times the measured."}, "notes": ["BoltzTraP2 interpolated the bands from 646 irreducible k-points. The sums over the Fermi surface are at 300 K, without spin–orbit coupling. The plasma frequency is Drude's, unscreened. All electrons are taken to have one mean free path λ, which isn't calculated. Correlations that make electrons heavier are left out."], "structure": {"cell": {"a": 9.229, "c": 3.637}, "sites": [["Mg", "1a", 0, 0, 0], ["Mg", "1d", "1/3", "2/3", 0.5], ["Mg", "3j", 0.4394, 0.2126, 0], ["Ni", "3j", 0.1152, 0.727, 0], ["Ni", "3k", 0.027, 0.261, 0.5], ["Ni", "3k", 0.5022, 0.461, 0.5], ["P", "1f", "2/3", "1/3", 0.5], ["P", "3j", 0.0903, 0.4711, 0], ["P", "3k", 0.2403, 0.2204, 0.5]], "relaxed_in": "r²SCAN", "starting_structure": "a calculated one from the Materials Project"}, "values": {"plasma_frequency_eV": 1.78, "rms_fermi_velocity_1e5_m_per_s": 1.8, "resistivity_times_mean_free_path_1e-16_ohm_m2": 29.9, "lowest_plasma_frequency_eV": 1.17, "highest_plasma_frequency_eV": 2.61, "resistivity_times_mean_free_path_along_best_axis_1e-16_ohm_m2": 14.5, "resistivity_times_mean_free_path_along_worst_axis_1e-16_ohm_m2": 63.8}, "ground_state": {"method": "r²SCAN", "program": "dft", "energy_above_hull_meV_per_atom": 3, "magnetic_order": "none"}, "notes_on_the_results": {"notes": ["The plasma frequency is 1.17 eV in the ab plane and 2.61 along c, with a root mean square of 1.78. On their own k-mesh, these sums have 0.48 states per eV and atom at the Fermi level.", "The resistivity times λ is 63.8 × 10⁻¹⁶ Ω m² in the ab plane and 14.5 along c, with a harmonic mean of 29.9."]}, "run_times": {"this_property": ["r²SCAN single point with band energies, 7 runs (21 atoms, 275 k-points): from 17 s (bands at 35 k-points) to 98 s (bands at 646 k-points) on 16 vCPUs, summing to 6.5 min.", "BoltzTraP2, band interpolation and Boltzmann transport, 4 runs (21 atoms, 11 bands): from 3 s (35 irreducible k-points) to 5 s (646 irreducible k-points) on 4 vCPUs (AMD EPYC), summing to 15 s.", "Together these used 1.8 vCPU-hours."]}}